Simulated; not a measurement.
{"formula": "Sc3Ir3Ge2Si", "space_group": "P-62m", "property": "band gap", "method": {"name": "HSE06, without phonons or spin–orbit coupling", "program": "dft", "known_error": "In our tests HSE06 closed several narrow gaps, of up to 0.3 eV, and an optical one of 0.75 eV. A zero can also be false where the real crystal has a lower symmetry."}, "structure": {"cell": {"a": 6.645, "c": 3.779}, "sites": [["Sc", "3f", 0.414, 0, 0], ["Ir", "3g", 0.7589, 0, 0.5], ["Ge", "2d", "1/3", "2/3", 0.5], ["Si", "1a", 0, 0, 0]], "relaxed_in": "r²SCAN", "starting_structure": "a guess, made by putting other elements into another crystal's structure, and relaxing or resizing it with learned potentials"}, "values": {"band_gap_eV": 0.0, "band_gap_with_spin_orbit_eV": null}, "ground_state": {"method": "r²SCAN", "program": "dft", "energy_above_hull_meV_per_atom": 0, "band_gap_eV": 0.0, "band_gap_with_spin_orbit_eV": 0.0, "magnetic_order": "none"}, "notes_on_the_results": {"notes": ["HSE06 with spin–orbit coupling wasn't run, since so plain a metal would have no gap with it either."]}, "run_times": {"this_property": ["HSE06 single point with band energies (9 atoms, 112 k-points, bands at 9 k-points): 2.2 min on 16 vCPUs (AMD EPYC)."]}}